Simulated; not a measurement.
{"formula": "SrGa2Si2", "space_group": "I4/mmm", "property": "Bader charges", "method": {"name": "r²SCAN, with Bader's analysis of the density", "program": "our DFT code", "known_error": "In our tests on over 100 crystals, our DFT code's and VASP's mean charges of an element differed by 0.01 e in the median, and by about 0.3 e at most, in perchlorates, where our DFT code's match a calculation with all the electrons."}, "notes": ["A Bader charge is not an oxidation state: in a salt it's usually smaller, and in an alloy it also counts how the atoms share the space.", "Our own script averages the atoms' charges, and gives any maximum of the density on a bond between two like atoms of a non-metal or metalloid to those atoms.", "Electrons between the atoms, as in an electride, count as an atom's unless the density has a maximum there."], "caution": "The crystal's structure or ground state is in some doubt; see the notes after the results.", "values": {"mean_charges_e": {"Sr": 1.39, "Ga": -0.15, "Si": -0.55}, "mean_basin_volumes_Å3": {"Sr": 18.7, "Ga": 19.6, "Si": 22.0}}, "structure": {"cell": {"a": 4.648, "c": 9.441}, "sites": [["Sr", "2a", 0, 0, 0], ["Ga", "4d", 0, 0.5, 0.25], ["Si", "4e", 0, 0, 0.3717]], "relaxed_in": "r²SCAN", "starting_structure": "a calculated one from the Alexandria database"}, "ground_state": {"method": "r²SCAN", "program": "our DFT code", "energy_above_hull_meV_per_atom": 130, "magnetic_order": "none"}, "notes_on_the_results": {"notes": ["The remaining notes are on the crystal's structure and ground state.", "Another structure of this formula, one built by analogy with a form of SrAl₂Si₂, in space group P-3m1, lies 15 meV per atom below the crystal."]}, "run_times": {"this_property": ["Our DFT code, r²SCAN single point with Bader charges (5 atoms, 864 k-points): 11 s on 4 vCPUs (Intel Xeon)."]}}